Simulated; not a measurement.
{"series": "on hydroxylated monoclinic HfO₂(-111), with 2.3 terminal OH and 2.3 bridging OH per nm²: AlL₃ binds at O–H and loses L as HL", "what_changes": "the ligand L", "about": "These values are gathered from the members' own records, and the series may have further members that aren't given here. A pair of members is compared in the methods that have both. The methods disagree on it if two put it in opposite orders, each by more than any stated margin, and it's otherwise too close to tell if one is within that margin. Signs are counted likewise. A percentage is null where the mean size is within the margin. Agreement between methods doesn't show that they're right.", "quantities": [{"quantity": "the barrier from the lowest earlier minimum on the surface to the saddle, in eV", "methods_and_checks": ["Plane-wave PAW DFT on slabs in the DFT code, with no zero-point terms. A learned potential proposed the structures, r²SCAN+rVV10 converged them, and any other method is a single point on those. This sort of step missed our check against measurements. Against 4 measured apparent activation energies, of silanes with silica's OH and of water with Al–CH₃, with zero-point terms added, r²SCAN+rVV10 was off by 0.27 eV on average (31% of their mean size), and too low in 2. On the same structures the error was 0.26 eV (30%) in HSE06-D3(BJ), 0.28 eV (33%) in rev-vdW-DF2, 0.48 eV (56%) in RPBE. Of 5 differences over 0.3 eV between those cases, r²SCAN+rVV10 had the right sign in 3, and was off by 0.45 eV (55%) on average. One reference was measured in supercritical CO₂, and one is our slope through two measured rates. No barrier of a metal precursor, or on a nitride, was checked. As a rough test of energies, one molecule's ligand exchanges in r²SCAN+rVV10 released this share of a whole cycle's measured heat, which includes the film's condensation: 72% for Al₂O₃. RPBE has no dispersion term, so can put a state that dispersion binds, as it does a large adsorbed molecule, far too high. The methods' agreement is therefore also counted without it."], "members": [{"member": "Et (monomer)", "note": "Its own record lists a doubt.", "r²SCAN+rVV10": 0.46, "HSE06-D3(BJ)": 0.51, "rev-vdW-DF2": 0.4, "RPBE": 0.42, "ωB97M-V": 0.61}, {"member": "Me (monomer)", "r²SCAN+rVV10": 0.58, "HSE06-D3(BJ)": 0.61, "rev-vdW-DF2": 0.54, "RPBE": 0.52, "ωB97M-V": 0.73}], "agreement": {"margin": 0.03, "all methods but RPBE": {"on_each_member's_sign": {"agree": 2, "disagree": 0}, "on_each_pair's_order": {"agree": 1, "disagree": 0}}, "all methods": {"on_each_member's_sign": {"agree": 2, "disagree": 0}, "on_each_pair's_order": {"agree": 1, "disagree": 0}}, "HSE06-D3(BJ) against r²SCAN+rVV10": {"on_each_member's_sign": {"agree": 2, "disagree": 0}, "on_each_pair's_order": {"agree": 1, "disagree": 0}, "mean_difference": 0.04, "mean_absolute_difference_as_percent_of_the_mean_size": 7.7, "mean_absolute_difference_in_changes_between_members_as_percent_of_their_mean_size": 16.7}, "rev-vdW-DF2 against r²SCAN+rVV10": {"on_each_member's_sign": {"agree": 2, "disagree": 0}, "on_each_pair's_order": {"agree": 1, "disagree": 0}, "mean_difference": -0.05, "mean_absolute_difference_as_percent_of_the_mean_size": 9.6, "mean_absolute_difference_in_changes_between_members_as_percent_of_their_mean_size": 16.7}, "ωB97M-V against r²SCAN+rVV10": {"on_each_member's_sign": {"agree": 2, "disagree": 0}, "on_each_pair's_order": {"agree": 1, "disagree": 0}, "mean_difference": 0.15, "mean_absolute_difference_as_percent_of_the_mean_size": 28.8, "mean_absolute_difference_in_changes_between_members_as_percent_of_their_mean_size": 0.0}, "RPBE against r²SCAN+rVV10": {"on_each_member's_sign": {"agree": 2, "disagree": 0}, "on_each_pair's_order": {"agree": 1, "disagree": 0}, "mean_difference": -0.05, "mean_absolute_difference_as_percent_of_the_mean_size": 9.6, "mean_absolute_difference_in_changes_between_members_as_percent_of_their_mean_size": 16.7}}}, {"quantity": "the largest rise on the whole way from the reactants to the products, any desorption included, in eV", "methods_and_checks": ["Plane-wave PAW DFT on slabs in the DFT code, with no zero-point terms. A learned potential proposed the structures, r²SCAN+rVV10 converged them, and any other method is a single point on those. This sort of step missed our check against measurements. Against 4 measured apparent activation energies, of silanes with silica's OH and of water with Al–CH₃, with zero-point terms added, r²SCAN+rVV10 was off by 0.27 eV on average (31% of their mean size), and too low in 2. On the same structures the error was 0.26 eV (30%) in HSE06-D3(BJ), 0.28 eV (33%) in rev-vdW-DF2, 0.48 eV (56%) in RPBE. Of 5 differences over 0.3 eV between those cases, r²SCAN+rVV10 had the right sign in 3, and was off by 0.45 eV (55%) on average. One reference was measured in supercritical CO₂, and one is our slope through two measured rates. No barrier of a metal precursor, or on a nitride, was checked. As a rough test of energies, one molecule's ligand exchanges in r²SCAN+rVV10 released this share of a whole cycle's measured heat, which includes the film's condensation: 72% for Al₂O₃. RPBE has no dispersion term, so can put a state that dispersion binds, as it does a large adsorbed molecule, far too high. The methods' agreement is therefore also counted without it."], "members": [{"member": "Et (monomer)", "note": "Its own record lists a doubt.", "r²SCAN+rVV10": 0.46, "HSE06-D3(BJ)": 0.51, "rev-vdW-DF2": 0.4, "RPBE": 0.42, "ωB97M-V": 0.61}, {"member": "Me (monomer)", "r²SCAN+rVV10": 0.58, "HSE06-D3(BJ)": 0.61, "rev-vdW-DF2": 0.54, "RPBE": 0.52, "ωB97M-V": 0.73}], "agreement": {"margin": 0.03, "all methods but RPBE": {"on_each_member's_sign": {"agree": 2, "disagree": 0}, "on_each_pair's_order": {"agree": 1, "disagree": 0}}, "all methods": {"on_each_member's_sign": {"agree": 2, "disagree": 0}, "on_each_pair's_order": {"agree": 1, "disagree": 0}}, "HSE06-D3(BJ) against r²SCAN+rVV10": {"on_each_member's_sign": {"agree": 2, "disagree": 0}, "on_each_pair's_order": {"agree": 1, "disagree": 0}, "mean_difference": 0.04, "mean_absolute_difference_as_percent_of_the_mean_size": 7.7, "mean_absolute_difference_in_changes_between_members_as_percent_of_their_mean_size": 16.7}, "rev-vdW-DF2 against r²SCAN+rVV10": {"on_each_member's_sign": {"agree": 2, "disagree": 0}, "on_each_pair's_order": {"agree": 1, "disagree": 0}, "mean_difference": -0.05, "mean_absolute_difference_as_percent_of_the_mean_size": 9.6, "mean_absolute_difference_in_changes_between_members_as_percent_of_their_mean_size": 16.7}, "ωB97M-V against r²SCAN+rVV10": {"on_each_member's_sign": {"agree": 2, "disagree": 0}, "on_each_pair's_order": {"agree": 1, "disagree": 0}, "mean_difference": 0.15, "mean_absolute_difference_as_percent_of_the_mean_size": 28.8, "mean_absolute_difference_in_changes_between_members_as_percent_of_their_mean_size": 0.0}, "RPBE against r²SCAN+rVV10": {"on_each_member's_sign": {"agree": 2, "disagree": 0}, "on_each_pair's_order": {"agree": 1, "disagree": 0}, "mean_difference": -0.05, "mean_absolute_difference_as_percent_of_the_mean_size": 9.6, "mean_absolute_difference_in_changes_between_members_as_percent_of_their_mean_size": 16.7}}}, {"quantity": "the saddle's energy from the gas, in eV", "methods_and_checks": ["Plane-wave PAW DFT on slabs in the DFT code, with no zero-point terms. A learned potential proposed the structures, r²SCAN+rVV10 converged them, and any other method is a single point on those. This sort of step missed our check against measurements. Against 4 measured apparent activation energies, of silanes with silica's OH and of water with Al–CH₃, with zero-point terms added, r²SCAN+rVV10 was off by 0.27 eV on average (31% of their mean size), and too low in 2. On the same structures the error was 0.26 eV (30%) in HSE06-D3(BJ), 0.28 eV (33%) in rev-vdW-DF2, 0.48 eV (56%) in RPBE. Of 5 differences over 0.3 eV between those cases, r²SCAN+rVV10 had the right sign in 3, and was off by 0.45 eV (55%) on average. One reference was measured in supercritical CO₂, and one is our slope through two measured rates. No barrier of a metal precursor, or on a nitride, was checked. As a rough test of energies, one molecule's ligand exchanges in r²SCAN+rVV10 released this share of a whole cycle's measured heat, which includes the film's condensation: 72% for Al₂O₃. RPBE has no dispersion term, so can put a state that dispersion binds, as it does a large adsorbed molecule, far too high. The methods' agreement is therefore also counted without it."], "members": [{"member": "Et (monomer)", "note": "Its own record lists a doubt.", "r²SCAN+rVV10": -1.68, "HSE06-D3(BJ)": -1.76, "rev-vdW-DF2": -1.35, "RPBE": 0.19, "ωB97M-V": -1.56}, {"member": "Me (monomer)", "r²SCAN+rVV10": -1.59, "HSE06-D3(BJ)": -1.62, "rev-vdW-DF2": -1.12, "RPBE": 0.29, "ωB97M-V": -1.43}], "agreement": {"margin": 0.03, "all methods but RPBE": {"on_each_member's_sign": {"agree": 2, "disagree": 0}, "on_each_pair's_order": {"agree": 1, "disagree": 0}}, "all methods": {"on_each_member's_sign": {"agree": 0, "disagree": 2}, "on_each_pair's_order": {"agree": 1, "disagree": 0}}, "HSE06-D3(BJ) against r²SCAN+rVV10": {"on_each_member's_sign": {"agree": 2, "disagree": 0}, "on_each_pair's_order": {"agree": 1, "disagree": 0}, "mean_difference": -0.055, "mean_absolute_difference_as_percent_of_the_mean_size": 3.4, "mean_absolute_difference_in_changes_between_members_as_percent_of_their_mean_size": 55.6}, "rev-vdW-DF2 against r²SCAN+rVV10": {"on_each_member's_sign": {"agree": 2, "disagree": 0}, "on_each_pair's_order": {"agree": 1, "disagree": 0}, "mean_difference": 0.4, "mean_absolute_difference_as_percent_of_the_mean_size": 24.5, "mean_absolute_difference_in_changes_between_members_as_percent_of_their_mean_size": 155.6}, "ωB97M-V against r²SCAN+rVV10": {"on_each_member's_sign": {"agree": 2, "disagree": 0}, "on_each_pair's_order": {"agree": 1, "disagree": 0}, "mean_difference": 0.14, "mean_absolute_difference_as_percent_of_the_mean_size": 8.6, "mean_absolute_difference_in_changes_between_members_as_percent_of_their_mean_size": 44.4}, "RPBE against r²SCAN+rVV10": {"on_each_member's_sign": {"agree": 0, "disagree": 2}, "on_each_pair's_order": {"agree": 1, "disagree": 0}, "mean_difference": 1.88, "mean_absolute_difference_as_percent_of_the_mean_size": 114.7, "mean_absolute_difference_in_changes_between_members_as_percent_of_their_mean_size": 11.1}}}, {"quantity": "the adsorption energy, in eV", "methods_and_checks": ["Plane-wave PAW DFT on slabs in the DFT code, with no zero-point terms. A learned potential proposed the structures, r²SCAN+rVV10 converged them, and any other method is a single point on those. This sort of step missed our check against measurements. Against 4 measured apparent activation energies, of silanes with silica's OH and of water with Al–CH₃, with zero-point terms added, r²SCAN+rVV10 was off by 0.27 eV on average (31% of their mean size), and too low in 2. On the same structures the error was 0.26 eV (30%) in HSE06-D3(BJ), 0.28 eV (33%) in rev-vdW-DF2, 0.48 eV (56%) in RPBE. Of 5 differences over 0.3 eV between those cases, r²SCAN+rVV10 had the right sign in 3, and was off by 0.45 eV (55%) on average. One reference was measured in supercritical CO₂, and one is our slope through two measured rates. No barrier of a metal precursor, or on a nitride, was checked. As a rough test of energies, one molecule's ligand exchanges in r²SCAN+rVV10 released this share of a whole cycle's measured heat, which includes the film's condensation: 72% for Al₂O₃. RPBE has no dispersion term, so can put a state that dispersion binds, as it does a large adsorbed molecule, far too high. The methods' agreement is therefore also counted without it."], "members": [{"member": "Et (monomer)", "note": "Its own record lists a doubt.", "r²SCAN+rVV10": -2.15, "HSE06-D3(BJ)": -2.26, "rev-vdW-DF2": -1.75, "RPBE": -0.23, "ωB97M-V": -2.17}, {"member": "Me (monomer)", "r²SCAN+rVV10": -2.17, "HSE06-D3(BJ)": -2.23, "rev-vdW-DF2": -1.66, "RPBE": -0.23, "ωB97M-V": -2.16}], "agreement": {"margin": 0.03, "all methods but RPBE": {"on_each_member's_sign": {"agree": 2, "disagree": 0}, "on_each_pair's_order": {"agree": 0, "disagree": 0, "too_close_to_tell": 1}}, "all methods": {"on_each_member's_sign": {"agree": 2, "disagree": 0}, "on_each_pair's_order": {"agree": 0, "disagree": 0, "too_close_to_tell": 1}}, "HSE06-D3(BJ) against r²SCAN+rVV10": {"on_each_member's_sign": {"agree": 2, "disagree": 0}, "on_each_pair's_order": {"agree": 0, "disagree": 0, "too_close_to_tell": 1}, "mean_difference": -0.085, "mean_absolute_difference_as_percent_of_the_mean_size": 3.9, "mean_absolute_difference_in_changes_between_members_as_percent_of_their_mean_size": null}, "rev-vdW-DF2 against r²SCAN+rVV10": {"on_each_member's_sign": {"agree": 2, "disagree": 0}, "on_each_pair's_order": {"agree": 0, "disagree": 0, "too_close_to_tell": 1}, "mean_difference": 0.455, "mean_absolute_difference_as_percent_of_the_mean_size": 21.1, "mean_absolute_difference_in_changes_between_members_as_percent_of_their_mean_size": null}, "ωB97M-V against r²SCAN+rVV10": {"on_each_member's_sign": {"agree": 2, "disagree": 0}, "on_each_pair's_order": {"agree": 0, "disagree": 0, "too_close_to_tell": 1}, "mean_difference": -0.005, "mean_absolute_difference_as_percent_of_the_mean_size": 0.7, "mean_absolute_difference_in_changes_between_members_as_percent_of_their_mean_size": null}, "RPBE against r²SCAN+rVV10": {"on_each_member's_sign": {"agree": 2, "disagree": 0}, "on_each_pair's_order": {"agree": 0, "disagree": 0, "too_close_to_tell": 1}, "mean_difference": 1.93, "mean_absolute_difference_as_percent_of_the_mean_size": 89.4, "mean_absolute_difference_in_changes_between_members_as_percent_of_their_mean_size": null}}}, {"quantity": "the reaction energy, in eV", "methods_and_checks": ["Plane-wave PAW DFT on slabs in the DFT code, with no zero-point terms. A learned potential proposed the structures, r²SCAN+rVV10 converged them, and any other method is a single point on those. This sort of step missed our check against measurements. Against 4 measured apparent activation energies, of silanes with silica's OH and of water with Al–CH₃, with zero-point terms added, r²SCAN+rVV10 was off by 0.27 eV on average (31% of their mean size), and too low in 2. On the same structures the error was 0.26 eV (30%) in HSE06-D3(BJ), 0.28 eV (33%) in rev-vdW-DF2, 0.48 eV (56%) in RPBE. Of 5 differences over 0.3 eV between those cases, r²SCAN+rVV10 had the right sign in 3, and was off by 0.45 eV (55%) on average. One reference was measured in supercritical CO₂, and one is our slope through two measured rates. No barrier of a metal precursor, or on a nitride, was checked. As a rough test of energies, one molecule's ligand exchanges in r²SCAN+rVV10 released this share of a whole cycle's measured heat, which includes the film's condensation: 72% for Al₂O₃. RPBE has no dispersion term, so can put a state that dispersion binds, as it does a large adsorbed molecule, far too high. The methods' agreement is therefore also counted without it."], "members": [{"member": "Et (monomer)", "note": "Its own record lists a doubt.", "r²SCAN+rVV10": -3.66, "HSE06-D3(BJ)": -3.7, "rev-vdW-DF2": -3.29, "RPBE": -2.3, "ωB97M-V": -3.65}, {"member": "Me (monomer)", "r²SCAN+rVV10": -3.37, "HSE06-D3(BJ)": -3.39, "rev-vdW-DF2": -3.06, "RPBE": -2.39, "ωB97M-V": -3.35}], "agreement": {"margin": 0.03, "all methods but RPBE": {"on_each_member's_sign": {"agree": 2, "disagree": 0}, "on_each_pair's_order": {"agree": 1, "disagree": 0}}, "all methods": {"on_each_member's_sign": {"agree": 2, "disagree": 0}, "on_each_pair's_order": {"agree": 0, "disagree": 1}}, "HSE06-D3(BJ) against r²SCAN+rVV10": {"on_each_member's_sign": {"agree": 2, "disagree": 0}, "on_each_pair's_order": {"agree": 1, "disagree": 0}, "mean_difference": -0.03, "mean_absolute_difference_as_percent_of_the_mean_size": 0.9, "mean_absolute_difference_in_changes_between_members_as_percent_of_their_mean_size": 6.9}, "rev-vdW-DF2 against r²SCAN+rVV10": {"on_each_member's_sign": {"agree": 2, "disagree": 0}, "on_each_pair's_order": {"agree": 1, "disagree": 0}, "mean_difference": 0.34, "mean_absolute_difference_as_percent_of_the_mean_size": 9.7, "mean_absolute_difference_in_changes_between_members_as_percent_of_their_mean_size": 20.7}, "ωB97M-V against r²SCAN+rVV10": {"on_each_member's_sign": {"agree": 2, "disagree": 0}, "on_each_pair's_order": {"agree": 1, "disagree": 0}, "mean_difference": 0.015, "mean_absolute_difference_as_percent_of_the_mean_size": 0.4, "mean_absolute_difference_in_changes_between_members_as_percent_of_their_mean_size": 3.4}, "RPBE against r²SCAN+rVV10": {"on_each_member's_sign": {"agree": 2, "disagree": 0}, "on_each_pair's_order": {"agree": 0, "disagree": 1}, "mean_difference": 1.17, "mean_absolute_difference_as_percent_of_the_mean_size": 33.3, "mean_absolute_difference_in_changes_between_members_as_percent_of_their_mean_size": 131.0}}}]}